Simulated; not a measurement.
{"formula": "In5GaCl8", "space_group": "F-43m", "property": "spin–orbit splittings at the band edges", "method": {"name": "r²SCAN with spin–orbit coupling", "program": "dft", "known_error": "In our tests on 11 semiconductors with no atom heavier than tellurium, r²SCAN's split-off energies were typically 5% under the measured ones (in Carrier and Wei, arXiv:cond-mat/0403409), while its gaps are usually too narrow, and its spin splittings have had only one test against measurement (Sakano et al., arXiv:1205.3005)."}, "notes": ["The bands, and so the gap, were made self-consistent with spin–orbit coupling, with no atom moved.", "The remaining notes are on the crystal's structure and ground state.", "The gap of a halide in r²SCAN+rVV10 is typically 25 to 35% too narrow, by our tests."], "values": {"r²SCAN_gap_without_the_coupling_eV": 3.13, "r²SCAN_gap_with_the_coupling_eV": 3.11, "valence_top_at": "W", "conduction_bottom_at": "L", "valence_spin_splitting_meV": 10, "conduction_spin_splitting_meV": 0, "conduction_spin_splitting_coefficient_α_eV_Å": "under 0.05"}, "structure": {"cell": {"a": 12.394}, "sites": [["In", "4a", 0, 0, 0], ["In", "16e", 0.6235, 0.6235, 0.6235], ["Ga", "4c", 0.25, 0.25, 0.25], ["Cl", "16e", 0.3515, 0.3515, 0.3515], ["Cl", "16e", 0.8577, 0.8577, 0.8577]], "relaxed_in": "r²SCAN+rVV10", "starting_structure": "a calculated one from the Alexandria database"}, "ground_state": {"method": "r²SCAN+rVV10", "program": "dft", "energy_above_hull_meV_per_atom": 71, "magnetic_order": "none"}, "notes_on_the_results": {"notes": ["Without the coupling, neither edge is a threefold level that lies clear of the other bands, so no split-off energy is given.", "Spins at the valence edge: the band's two branches lie 9.7 meV apart. The edge is a valley away from the k-points at which time reversal makes them meet, so it has no linear coefficient.", "Spins at the conduction edge: the band's two branches lie within 1 meV of each other. Near L they have no splitting that is linear in k, or one with a coefficient under 0.05 eV Å. The fit gives about 0.033, which is too small to be resolved here."]}, "run_times": {"this_property": ["r²SCAN single point, 2 runs (14 atoms): 12 s (3×3×3 k-mesh) and 13 s (5×5×5 k-mesh) on 4 vCPUs (Intel Xeon).", "r²SCAN single point with band energies, 3 runs (14 atoms, 3×3×3 k-mesh): from 13 s (bands at 7 k-points) to 31 s (bands at 24 k-points) on 4 vCPUs (Intel Xeon), summing to 67 s.", "r²SCAN+SOC single point with band energies (14 atoms, 3×3×3 k-mesh, with a search for the band edges over many further k-points): 21 s on 16 vCPUs (AMD EPYC).", "Together these used 12 vCPU-minutes."]}}